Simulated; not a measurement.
{"material": "monolayer PtSe₂ on Ti₃C₂Cl₂", "family": "contacts to monolayer semiconductors", "design": {"channel": "PtSe2", "contact": "Ti3C2Cl2", "face": null}, "system": "monolayer PtSe₂ on Ti₃C₂Cl₂", "channel": "PtSe₂", "contact": "Ti₃C₂Cl₂", "contact_structure": "chlorine-ended MXene", "contact_face": "(0001)", "method": "One unstrained sheet on a slab of the contact, relaxed in r²SCAN+rVV10 by our DFT code, with 0.1 eV of Gaussian smearing, from a structure that the learned potential PET-MAD had chosen and relaxed. The free sheet's HSE06 band edges, with spin–orbit shifts from r²SCAN in VASP, are placed by the electrostatic potential at the sheet's innermost atoms. The values are the cells' weighted mean.", "check_against_measurements": {"summary": "Against published spectra of 18 monolayers on clean conductors (such as those of Bruix et al.), hole barriers were 0.20 eV off (root mean square, and 0.64 at worst), and the change from one channel to another 0.13 eV off, while three monolayer transistors' electron barriers (Xing et al. and Liu et al.) were 0.16 to 0.63 eV under the calculated ones. The change from one contact to another is much less sure: in those spectra it was 0.23 eV off, no better than predicting no change (0.20), and in devices, mostly of thicker flakes that were calculated as one sheet, it was 0.34 eV off against 0.42, a gain that rests on one laboratory's series, with only 5 of 14 large calculated changes measured at half their size or more. One more measured contact gave no result, as its relaxation didn't settle. A later comparison, with one spectrum each of MoSSe, WSSe, PtTe₂, phosphorene, arsenene and PbI₂ (such as that of Sakano et al.), was worse: their hole barriers were 0.38 eV off (0.73 for phosphorene), and a change of channel 0.41 eV, against 0.73 for predicting none. Beyond those, only the dichalcogenides of Mo and W, PtSe₂, InSe and GaSe were compared. The other properties, the metallic compounds and most of the other contacts weren't.", "properties": {"electron barrier": {"bar": "missed, with an error of 0.23 eV in a change of contact in spectra, against 0.20 for predicting no change, though it met the bar in devices and, over all the spectra, for a change of channel", "least_change_taken_as_resolved": "0.45 eV"}, "hole barrier": {"bar": "missed, with an error of 0.23 eV in a change of contact in spectra, against 0.20 for predicting no change, though it met the bar in devices and, over all the spectra, for a change of channel", "least_change_taken_as_resolved": "0.45 eV"}}, "failed": {"a barrier's change between two contacts, against spectra": "an error in a change of 0.23 eV, against a bar of 0.40 and 0.20 for predicting no change, though it beat that against devices"}}, "limits": "This is an ideal, clean and static contact to an undoped sheet, unlike a metal that is evaporated straight onto one. The free sheet's edges are moved rigidly, which leaves out the contact's screening of the gap and the mixing of their states. Barriers read from transistors can be far lower. Only pure Fe, Co and Ni have spin, and no charge density wave is looked for. The sheet can shift one thin slab's work function by up to about 0.3 eV.", "definitions": "The electron barrier is the sheet's conduction edge less the Fermi level, and the hole barrier the Fermi level less its valence edge. The spacing is between the two facing planes of atoms. The work of separation parts the two without letting either relax.", "free_sheet": {"structure": "1T", "lattice_A": [3.684, 3.684], "ionisation_energy_eV": 5.874, "electron_affinity_eV": 4.133}, "values": {"electron_barrier_eV": 0.538, "hole_barrier_eV": 1.204, "work_function_of_slab_underside_eV": 4.523, "vacuum_level_change_on_adding_sheet_eV": 0.153, "rigid_work_of_separation_J_per_m2": 0.244, "spacing_between_outer_planes_A": 3.417}, "cells": [{"contact_thickness": "1 layer", "contact_strains": [0.0056, 0.0056], "area_A2": 35.27, "weight": 0.858, "values": {"electron_barrier_eV": 0.559, "hole_barrier_eV": 1.182, "work_function_of_slab_underside_eV": 4.558, "vacuum_level_change_on_adding_sheet_eV": 0.14, "rigid_work_of_separation_J_per_m2": 0.242, "spacing_between_outer_planes_A": 3.417}, "largest_force_eV_per_A": 0.006, "structure_from_learned_potential": {"cell_A": [[0.0, 6.382, 0.0], [-5.527, -3.191, 0.0], [0.0, 0.0, 28.053]], "symbols": ["Pt", "Se", "Se", "Pt", "Se", "Se", "Pt", "Se", "Se", "Cl", "Cl", "Cl", "Cl", "Ti", "Ti", "Ti", "Ti", "C", "C", "C", "C", "Ti", "Ti", "Ti", "Ti", "C", "C", "C", "C", "Ti", "Ti", "Ti", "Ti", "Cl", "Cl", "Cl", "Cl"], "positions_A": [[-4.391, -0.249, 19.719], [-4.388, 1.878, 21.053], [-2.546, 0.808, 18.401], [-0.705, -0.248, 19.724], [-0.708, 1.882, 21.053], [1.134, 0.815, 18.395], [-2.548, 2.942, 19.718], [-2.551, 5.068, 21.051], [-0.709, 4.012, 18.398], [0.007, 3.186, 14.999], [-2.764, 1.605, 14.992], [-0.006, -0.003, 15.007], [-2.761, -1.592, 15.006], [-4.605, 1.598, 13.304], [-1.84, 3.194, 13.304], [-4.604, -1.595, 13.307], [-1.84, 0.001, 13.306], [-3.684, 0.0, 12.272], [-0.92, 1.596, 12.272], [-3.684, 3.192, 12.271], [-0.92, 4.788, 12.27], [0.001, 3.192, 11.001], [-2.763, 1.597, 11.001], [0.001, 0.002, 11.001], [-2.763, -1.594, 11.001], [-4.606, 1.595, 9.732], [-1.842, 3.191, 9.732], [-4.606, -1.595, 9.732], [-1.842, 0.0, 9.732], [-3.684, 0.0, 8.693], [-0.921, 1.595, 8.693], [-3.684, 3.191, 8.693], [-0.921, 4.786, 8.693], [0.0, 3.191, 7.0], [-2.763, 1.595, 7.0], [0.0, 0.0, 7.0], [-2.763, -1.595, 7.0]]}, "structure_after_dft": {"cell_A": [[0.0, 6.382, 0.0], [-5.527, -3.191, 0.0], [0.0, 0.0, 28.053]], "symbols": ["Pt", "Se", "Se", "Pt", "Se", "Se", "Pt", "Se", "Se", "Cl", "Cl", "Cl", "Cl", "Ti", "Ti", "Ti", "Ti", "C", "C", "C", "C", "Ti", "Ti", "Ti", "Ti", "C", "C", "C", "C", "Ti", "Ti", "Ti", "Ti", "Cl", "Cl", "Cl", "Cl"], "positions_A": [[-4.392, -0.25, 19.717], [-4.389, 1.876, 21.044], [-2.546, 0.808, 18.396], [-0.707, -0.25, 19.722], [-0.708, 1.88, 21.044], [1.133, 0.814, 18.391], [-2.55, 2.941, 19.715], [-2.551, 5.066, 21.043], [-0.708, 4.01, 18.393], [0.006, 3.184, 14.974], [-2.766, 1.604, 14.968], [-0.006, -0.003, 14.98], [-2.762, -1.594, 14.984], [-4.606, 1.596, 13.281], [-1.842, 3.192, 13.282], [-4.605, -1.596, 13.283], [-1.842, -0.0, 13.282], [-3.685, -0.0, 12.266], [-0.921, 1.596, 12.266], [-3.684, 3.191, 12.266], [-0.921, 4.787, 12.266], [0.0, 3.191, 11.0], [-2.763, 1.595, 11.0], [0.0, 0.0, 11.0], [-2.763, -1.595, 11.0], [-4.606, 1.595, 9.732], [-1.842, 3.191, 9.732], [-4.606, -1.595, 9.732], [-1.842, 0.0, 9.732], [-3.684, 0.0, 8.717], [-0.921, 1.595, 8.717], [-3.684, 3.191, 8.717], [-0.921, 4.786, 8.717], [0.0, 3.191, 7.022], [-2.763, 1.595, 7.022], [0.0, 0.0, 7.022], [-2.763, -1.595, 7.022]]}}, {"contact_thickness": "1 layer", "contact_strains": [-0.0339, -0.0339], "area_A2": 105.81, "weight": 0.142, "values": {"electron_barrier_eV": 0.407, "hole_barrier_eV": 1.335, "work_function_of_slab_underside_eV": 4.312, "vacuum_level_change_on_adding_sheet_eV": 0.233, "rigid_work_of_separation_J_per_m2": 0.257, "spacing_between_outer_planes_A": 3.419}, "largest_force_eV_per_A": 0.009, "structure_from_learned_potential": {"cell_A": [[11.053, 0.0, 0.0], [-5.527, 9.572, 0.0], [0.0, 0.0, 28.276]], "symbols": ["Pt", "Se", "Se", "Pt", "Se", "Se", "Pt", "Se", "Se", "Pt", "Se", "Se", "Pt", "Se", "Se", "Pt", "Se", "Se", "Pt", "Se", "Se", "Pt", "Se", "Se", "Pt", "Se", "Se", "Cl", "Cl", "Cl", "Cl", "Cl", "Cl", "Cl", "Cl", "Cl", "Cl", "Cl", "Cl", "Cl", "Ti", "Ti", "Ti", "Ti", "Ti", "Ti", "Ti", "Ti", "Ti", "Ti", "Ti", "Ti", "Ti", "C", "C", "C", "C", "C", "C", "C", "C", "C", "C", "C", "C", "C", "Ti", "Ti", "Ti", "Ti", "Ti", "Ti", "Ti", "Ti", "Ti", "Ti", "Ti", "Ti", "Ti", "C", "C", "C", "C", "C", "C", "C", "C", "C", "C", "C", "C", "C", "Ti", "Ti", "Ti", "Ti", "Ti", "Ti", "Ti", "Ti", "Ti", "Ti", "Ti", "Ti", "Ti", "Cl", "Cl", "Cl", "Cl", "Cl", "Cl", "Cl", "Cl", "Cl", "Cl", "Cl", "Cl", "Cl"], "positions_A": [[7.088, 1.68, 19.943], [7.089, 3.808, 21.275], [8.933, 2.748, 18.627], [5.246, 4.868, 19.943], [5.242, 6.996, 21.276], [7.085, 5.932, 18.617], [3.399, 8.057, 19.944], [3.401, 10.186, 21.276], [5.238, 9.118, 18.628], [10.774, 1.676, 19.947], [10.772, 3.806, 21.275], [12.621, 2.734, 18.623], [8.932, 4.872, 19.942], [8.928, 6.998, 21.276], [10.776, 5.934, 18.617], [7.087, 8.057, 19.941], [7.09, 10.184, 21.275], [8.93, 9.117, 18.617], [14.46, 1.674, 19.941], [14.458, 3.801, 21.275], [16.3, 2.744, 18.618], [12.616, 4.866, 19.941], [12.611, 6.991, 21.276], [14.454, 5.929, 18.618], [10.772, 8.058, 19.943], [10.774, 10.186, 21.276], [12.608, 9.125, 18.621], [0.002, 0.005, 15.19], [2.972, 0.743, 15.21], [0.841, 2.946, 15.194], [-1.283, 5.148, 15.211], [-3.403, 7.368, 15.214], [5.955, 1.468, 15.213], [3.821, 3.682, 15.214], [1.697, 5.888, 15.216], [-0.425, 8.099, 15.22], [8.927, 2.201, 15.19], [6.801, 4.412, 15.21], [4.68, 6.629, 15.211], [2.558, 8.833, 15.204], [4.253, 8.345, 13.476], [-3.823, 9.083, 13.478], [-0.425, 1.72, 13.469], [8.502, 3.928, 13.478], [6.378, 6.138, 13.483], [4.677, 0.246, 13.484], [2.552, 2.457, 13.479], [0.423, 4.666, 13.479], [-1.7, 6.874, 13.485], [7.652, 0.98, 13.476], [5.526, 3.191, 13.484], [3.401, 5.401, 13.484], [1.275, 7.609, 13.484], [9.353, 0.488, 12.398], [1.278, 1.227, 12.399], [-0.851, 3.438, 12.399], [-2.975, 5.646, 12.405], [5.955, 7.852, 12.403], [4.253, 1.962, 12.406], [2.126, 4.174, 12.405], [-0.001, 6.382, 12.406], [-2.123, 8.589, 12.405], [7.226, 2.698, 12.403], [5.102, 4.908, 12.407], [2.976, 7.115, 12.405], [0.849, 9.324, 12.404], [0.001, 0.001, 11.103], [2.978, 0.738, 11.105], [0.851, 2.949, 11.104], [-1.276, 5.158, 11.105], [-3.4, 7.365, 11.105], [5.95, 1.474, 11.105], [3.826, 3.684, 11.106], [1.7, 5.893, 11.106], [-0.426, 8.101, 11.106], [8.926, 2.211, 11.103], [6.801, 4.42, 11.106], [4.676, 6.628, 11.106], [2.549, 8.836, 11.104], [4.251, 8.345, 9.807], [-3.826, 9.082, 9.807], [-0.425, 1.718, 9.807], [8.503, 3.927, 9.807], [6.377, 6.136, 9.807], [4.676, 0.245, 9.807], [2.551, 2.454, 9.807], [0.425, 4.664, 9.807], [-1.7, 6.872, 9.807], [7.652, 0.982, 9.807], [5.527, 3.191, 9.807], [3.401, 5.4, 9.807], [1.275, 7.609, 9.807], [9.353, 0.491, 8.729], [1.275, 1.227, 8.729], [-0.85, 3.436, 8.729], [-2.976, 5.645, 8.729], [5.952, 7.854, 8.729], [4.251, 1.964, 8.729], [2.126, 4.173, 8.729], [0.0, 6.382, 8.729], [-2.126, 8.591, 8.729], [7.227, 2.7, 8.729], [5.102, 4.909, 8.729], [2.976, 7.118, 8.729], [0.85, 9.327, 8.729], [0.0, 0.0, 7.0], [2.976, 0.736, 7.0], [0.85, 2.945, 7.0], [-1.275, 5.154, 7.0], [-3.401, 7.363, 7.0], [5.952, 1.473, 7.0], [3.826, 3.682, 7.0], [1.7, 5.891, 7.0], [-0.425, 8.1, 7.0], [8.928, 2.209, 7.0], [6.802, 4.418, 7.0], [4.676, 6.627, 7.0], [2.551, 8.836, 7.0]]}, "structure_after_dft": {"cell_A": [[11.053, 0.0, 0.0], [-5.527, 9.572, 0.0], [0.0, 0.0, 28.276]], "symbols": ["Pt", "Se", "Se", "Pt", "Se", "Se", "Pt", "Se", "Se", "Pt", "Se", "Se", "Pt", "Se", "Se", "Pt", "Se", "Se", "Pt", "Se", "Se", "Pt", "Se", "Se", "Pt", "Se", "Se", "Cl", "Cl", "Cl", "Cl", "Cl", "Cl", "Cl", "Cl", "Cl", "Cl", "Cl", "Cl", "Cl", "Ti", "Ti", "Ti", "Ti", "Ti", "Ti", "Ti", "Ti", "Ti", "Ti", "Ti", "Ti", "Ti", "C", "C", "C", "C", "C", "C", "C", "C", "C", "C", "C", "C", "C", "Ti", "Ti", "Ti", "Ti", "Ti", "Ti", "Ti", "Ti", "Ti", "Ti", "Ti", "Ti", "Ti", "C", "C", "C", "C", "C", "C", "C", "C", "C", "C", "C", "C", "C", "Ti", "Ti", "Ti", "Ti", "Ti", "Ti", "Ti", "Ti", "Ti", "Ti", "Ti", "Ti", "Ti", "Cl", "Cl", "Cl", "Cl", "Cl", "Cl", "Cl", "Cl", "Cl", "Cl", "Cl", "Cl", "Cl"], "positions_A": [[7.087, 1.678, 19.918], [7.086, 3.806, 21.242], [8.931, 2.746, 18.599], [5.245, 4.867, 19.913], [5.243, 6.992, 21.242], [7.088, 5.933, 18.59], [3.4, 8.056, 19.918], [3.402, 10.184, 21.244], [5.241, 9.117, 18.599], [10.773, 1.676, 19.92], [10.772, 3.804, 21.244], [12.62, 2.736, 18.596], [8.93, 4.87, 19.919], [8.929, 6.995, 21.247], [10.774, 5.934, 18.592], [7.087, 8.056, 19.919], [7.09, 10.184, 21.244], [8.931, 9.116, 18.592], [14.459, 1.674, 19.917], [14.458, 3.802, 21.24], [16.3, 2.74, 18.588], [12.615, 4.866, 19.917], [12.613, 6.991, 21.245], [14.453, 5.929, 18.589], [10.771, 8.057, 19.922], [10.774, 10.185, 21.245], [12.608, 9.123, 18.595], [0.004, 0.007, 15.157], [2.974, 0.744, 15.176], [0.842, 2.948, 15.162], [-1.281, 5.15, 15.176], [-3.4, 7.369, 15.181], [5.956, 1.468, 15.179], [3.823, 3.684, 15.184], [1.699, 5.89, 15.182], [-0.424, 8.1, 15.186], [8.929, 2.202, 15.157], [6.802, 4.414, 15.181], [4.682, 6.631, 15.18], [2.56, 8.834, 15.17], [4.253, 8.345, 13.442], [-3.824, 9.083, 13.443], [-0.425, 1.719, 13.435], [8.502, 3.927, 13.443], [6.378, 6.137, 13.449], [4.677, 0.246, 13.449], [2.551, 2.456, 13.445], [0.424, 4.665, 13.444], [-1.7, 6.874, 13.45], [7.653, 0.98, 13.442], [5.527, 3.19, 13.449], [3.401, 5.401, 13.45], [1.276, 7.609, 13.449], [9.353, 0.49, 12.384], [1.278, 1.228, 12.385], [-0.851, 3.439, 12.385], [-2.976, 5.647, 12.391], [5.954, 7.854, 12.388], [4.252, 1.964, 12.391], [2.126, 4.175, 12.39], [-0.0, 6.383, 12.391], [-2.123, 8.591, 12.39], [7.226, 2.7, 12.388], [5.102, 4.909, 12.393], [2.976, 7.117, 12.39], [0.85, 9.326, 12.39], [0.001, -0.001, 11.105], [2.978, 0.737, 11.108], [0.851, 2.947, 11.106], [-1.276, 5.156, 11.108], [-3.4, 7.363, 11.108], [5.951, 1.473, 11.108], [3.827, 3.682, 11.109], [1.701, 5.891, 11.108], [-0.425, 8.1, 11.109], [8.927, 2.21, 11.105], [6.802, 4.419, 11.108], [4.677, 6.626, 11.108], [2.55, 8.835, 11.107], [4.251, 8.345, 9.825], [-3.826, 9.082, 9.825], [-0.425, 1.718, 9.825], [8.503, 3.927, 9.825], [6.377, 6.136, 9.825], [4.676, 0.245, 9.825], [2.551, 2.454, 9.825], [0.425, 4.664, 9.825], [-1.7, 6.872, 9.825], [7.652, 0.982, 9.825], [5.527, 3.191, 9.825], [3.401, 5.4, 9.825], [1.275, 7.609, 9.825], [9.353, 0.491, 8.77], [1.275, 1.227, 8.77], [-0.85, 3.436, 8.77], [-2.976, 5.645, 8.77], [5.952, 7.854, 8.77], [4.251, 1.964, 8.77], [2.126, 4.173, 8.77], [0.0, 6.382, 8.77], [-2.126, 8.591, 8.77], [7.227, 2.7, 8.77], [5.102, 4.909, 8.77], [2.976, 7.118, 8.77], [0.85, 9.327, 8.77], [0.0, 0.0, 7.039], [2.976, 0.736, 7.039], [0.85, 2.945, 7.039], [-1.275, 5.154, 7.039], [-3.401, 7.363, 7.039], [5.952, 1.473, 7.039], [3.826, 3.682, 7.039], [1.7, 5.891, 7.039], [-0.425, 8.1, 7.039], [8.928, 2.209, 7.039], [6.802, 4.418, 7.039], [4.676, 6.627, 7.039], [2.551, 8.836, 7.039]]}}], "run_times": ["starting structure from the learned potential PET-MAD, 2 runs (37 to 118 atoms): 23 to 43 s each on 16 vCPUs (AMD EPYC).", "r²SCAN+rVV10 relaxation in our DFT code (37 atoms): 90 s on 16 vCPUs (AMD EPYC).", "r²SCAN+rVV10 single point in our DFT code (37 atoms): 60 s on 16 vCPUs (AMD EPYC).", "r²SCAN+rVV10 single points on the whole and its two parts in our DFT code (37 atoms): 38 s on 16 vCPUs (AMD EPYC).", "r²SCAN+rVV10 relaxation in our DFT code (118 atoms): 518 s on 60 vCPUs (Intel Xeon).", "r²SCAN+rVV10 single point in our DFT code (118 atoms): 150 s on 60 vCPUs (AMD EPYC).", "r²SCAN+rVV10 single points on the whole and its two parts in our DFT code (118 atoms): 183 s on 60 vCPUs (AMD EPYC)."]}